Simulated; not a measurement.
{"step": "Ru(acac)2* + O* → Ru(acac)* + CH3C(O)2CHC(CH3)O*", "abbreviations": {"acac": "acetylacetonate, C5H7O2"}, "face": "Ru(10-15)", "about": "Part of a network of reactions for the thermal atomic layer deposition of Ru on itself. The slab was cut from the crystal at rev-vdW-DF2's lattice (a = 2.711, c = 4.276 Å), and is 7.2 Å thick, with its lowest 50% of atoms held. It has narrow (0001) terraces, between steps of both close-packed sorts. In rev-vdW-DF2's tests of this slab with Cl, CO and an adatom, a finer k-mesh than the energies' moved an energy of adsorption by up to 0.01 eV (0.6%), a wider cell (where the site was the same) by 0.01 eV (0.6%), and more held layers by 0.13 eV (7.0%), where the percentages are of those energies' mean size.", "method": "Plane-wave PAW DFT in our DFT code. rev-vdW-DF2 made the structures and vibrations, from starts that learned potentials proposed, and r²SCAN+rVV10, optB88-vdW and RPBE are single points on those structures. optB88-vdW is close kin to rev-vdW-DF2, so their agreement shows little, and RPBE has no dispersion, so it binds large fragments too weakly. A star marks what is adsorbed. Each fragment is alone in its cell on a clean face, where a film that grows is crowded and rough. Energies are electronic, with no zero-point energy unless they say so. The slab is Ru100, with its lowest 50 atoms held, in a cell of 1.69 nm² by 25 Å, with a dipole correction. Its k-mesh is 2×2 shifted for structures and 2×2 shifted for energies, which are extrapolated from a Gaussian smearing of 0.2 eV. Each energy had a search for lower electronic states. rev-vdW-DF2's also tested for a magnet, and the other methods have spin only where it found one. Wavenumbers are with the slab held still, so by the reduced mass the stretch of a bond to one of its atoms is too low, by up to about half where that atom is much the lighter. Reactants and products are each at their lowest found, and apart, from runs that aren't among those timed here. Atoms count as bonded within 1.22 times the sum of their covalent radii plus 0.1 Å, and hollows of different stacking aren't told apart.", "search": "The learned potential PET-MAD began 64 scans, and refined the lowest. Another learned potential climbed from 32 copies of the lowest tops. DFT tried 4 of the lowest paths, and a lower one may exist. Moves between sites and conformers are taken to be faster than the step. One calculator jumped between all these structures, which is the likely cause of any warning on its trajectory's energy.", "known_errors": ["Against 15 barriers of small molecules on Ru, Rh, Ir and NiAl, derived from measurements (three are those of functionals that match molecular beams, one of them RPBE), the mean absolute error was 0.41 eV (46% of the mean size) in rev-vdW-DF2, 0.50 (55%) in r²SCAN+rVV10, 0.35 (39%) in optB88-vdW and 0.16 (18%) in RPBE. On average rev-vdW-DF2 put the 7 from the gas 0.56 eV (77%) too low, the 5 splittings on the surface 0.29 eV (31%) too low and the 3 recombinations 0.28 eV (22%) too high. In rev-vdW-DF2, 29 differences between them of over 0.2 eV (0.87 on average) were 58% off, and 86% had the right sign. So rev-vdW-DF2 missed our pass mark (0.2 eV and 25%, with differences under 50% off and 85% right in sign). RPBE met it. Trends between faces are barely tested. No measured case had a halogen, a precursor or a large ligand, or was on Mo or a silicide.", "In all 26 whole reactions that were checked against tabulated enthalpies (of metal halides, carbonyls and RuO₄), all four methods put the way from the gaseous precursor to the film too far uphill, by a mean 1.6 to 1.9 eV a molecule (47% to 57% of the mean size). Their spread doesn't show this error, and how it's shared among the steps is unknown.", "A random 162 steps were searched again on PET-MAD alone, about three times as hard and from another seed. In rev-vdW-DF2 its top was over 0.1 eV lower (about 14% of a typical barrier) in 24, and that much higher in 11. Only 10 of the lower ones were converged saddles that lead to the products, and those were at most 0.5 eV lower.", "As a test of the program alone, VASP made r²SCAN+rVV10 single points on the same structures for 1099 steps of smaller fragments without spin. Its barriers differed from our DFT code's by a mean 0.004 eV (0.6% of their mean size), and by at most 0.03."], "outcome": "The top is a saddle that was converged on DFT's forces, with a negative curvature along its mode. DFT relaxations from its two sides gave the structures before and after it. Those could stop at 0.05 eV/Å, so either may be a shelf and no true minimum. The Ru–O distance is already 2.61 Å in the minimum before this saddle, which is past what counts as a bond. DFT also followed that first stretch, and its top lies 0.45 eV lower in rev-vdW-DF2.", "reaction_energy_eV": {"rev-vdW-DF2": 0.54, "r²SCAN+rVV10": 0.47, "optB88-vdW": 0.6, "RPBE": 1.09, "range": "0.62 eV, 92% of their mean size (0.13 eV without RPBE)", "signs": "agree"}, "in_rev-vdW-DF2": {"apart": {"Ru(acac)2*": "Ru to 5 Ru; C to 1 Ru (×4); O to 1 Ru (×3)", "O*": "O to 2 Ru", "Ru(acac)*": "Ru to 5 Ru; O to 1 Ru (×2); C to 1 Ru (×2)", "CH3C(O)2CHC(CH3)O*": "O to 2 Ru (×3); C to 1 Ru"}, "along_the_path": {"before": {"eV_against_the_top_on_the_structures_mesh": -0.5, "parting_Ru1–O15_Å": 2.61, "forming_C10–O30_Å": 2.88, "bonded": "Ru to 5 Ru; C to 1 Ru (×4); O to 1 Ru (×3); H to 1 Ru; O to 3 Ru"}, "top": {"eV_against_the_top_on_the_structures_mesh": 0.0, "parting_Ru1–O15_Å": 2.99, "forming_C10–O30_Å": 1.8, "bonded": "Ru to 5 Ru; C to 1 Ru (×4); O to 1 Ru (×3); H to 1 Ru; O to 3 Ru"}, "after": {"eV_against_the_top_on_the_structures_mesh": -0.4, "parting_Ru1–O15_Å": 3.37, "forming_C10–O30_Å": 1.42, "bonded": "Ru to 5 Ru; C to 1 Ru (×4); O to 1 Ru (×4); H to 1 Ru"}}, "at_the_top": {"bonds_to_the_slab_Å": {"Ru1–Ru(s)": [2.5, 2.53, 2.58, 2.59, 2.65], "C6–Ru(s)": [2.18], "O7–Ru(s)": [2.12], "C8–Ru(s)": [2.27], "O15–Ru(s)": [2.08], "C16–Ru(s)": [2.48], "H17–Ru(s)": [1.87], "O21–Ru(s)": [2.08], "C22–Ru(s)": [2.2], "O30–Ru(s)": [2.03, 2.16, 2.25]}, "own_bonds_Å": {"C2–C6": 1.5, "C6–O7": 1.31, "C6–C8": 1.44, "C8–C10": 1.5, "C10–C11": 1.51, "C10–O15": 1.31, "C16–H17": 1.19, "C16–C20": 1.5, "C20–O21": 1.31, "C20–C22": 1.45, "C22–C24": 1.45, "C24–C25": 1.5, "C25–H28": 1.15, "Ru1–O29": 2.02, "C24–O29": 1.3}, "bader_charge_e": -1.9, "bader_charges_e": {"Ru1": 0.33, "C2": -0.01, "C6": 0.64, "O7": -1.01, "C8": -0.13, "C10": 0.88, "C11": 0.04, "O15": -1.07, "C16": -0.07, "C20": 0.64, "O21": -1.06, "C22": -0.14, "C24": 0.71, "C25": -0.04, "O29": -1.09, "O30": -0.87}, "work_function_eV": {"clean": 4.87, "with_it": 3.99}, "d_band_centre_of_the_bonded_atoms_when_clean_eV": -1.45, "largest_move_of_a_slab_atom_Å": 0.18, "wavenumbers_cm-1": "319i 64 69 85 88 98 105 107 135 140 157 177 178 192 199 201 204 212 244 255 269 281 291 295 329 341 343 362 385 401 406 418 447 494 510 534 565 591 604 628 738 827 859 876 883 892 929 944 951 966 970 980 992 1011 1112 1132 1165 1179 1245 1264 1283 1312 1334 1335 1338 1348 1367 1370 1380 1394 1397 1414 1423 1434 1448 1563 2006 2378 2692 2944 2946 2948 2961 2994 3012 3033 3037 3039 3040 3044"}}, "notes": ["Whatever has over nine atoms other than H is in a wider cell than the rest. Each energy is taken against its own cell's clean slab."], "run_times": ["a search for a fragment's poses with the learned potential PET-MAD (129 atoms): 1,511 s on 16 vCPUs (AMD EPYC).", "a search for a step's saddles with the learned potential PET-MAD (130 atoms): 4,772 s on 16 vCPUs (Intel Xeon).", "rev-vdW-DF2 search for a saddle and its ends in our DFT code, with the learned potential PET-MAD choosing the steps, 3 runs (130 atoms): 1,801 to 7,066 s each on 16 vCPUs (AMD EPYC, Intel Xeon).", "rev-vdW-DF2 relaxation of a slab in our DFT code (100 atoms): 60 s on 16 vCPUs (AMD EPYC).", "rev-vdW-DF2 single point on a slab in our DFT code, with a search for lower electronic states, 3 runs (100 to 130 atoms): 44 to 722 s each on 16 vCPUs (AMD EPYC).", "r²SCAN+rVV10 single point on a slab in our DFT code, with a search for lower electronic states, 2 runs (100 to 130 atoms): 226 to 431 s each on 16 vCPUs (AMD EPYC, Intel Xeon).", "optB88-vdW single point on a slab in our DFT code, with a search for lower electronic states, 2 runs (100 to 130 atoms): 54 to 118 s each on 16 vCPUs (AMD EPYC, Intel Xeon).", "RPBE single point on a slab in our DFT code, with a search for lower electronic states, 2 runs (100 to 130 atoms): 59 to 72 s each on 16 vCPUs (AMD EPYC, Intel Xeon).", "searches for saddles and their ends with a learned potential, and not DFT (130 atoms): 57 s on one shared H100.", "rev-vdW-DF2 force constants of an adsorbate by finite differences in our DFT code, 5 runs (130 atoms): 1,591 to 4,774 s each on 16 vCPUs (AMD EPYC, Intel Xeon)."]}